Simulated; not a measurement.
{"formula": "Ag3AuZn3", "space_group": "Cmmm", "property": "Mössbauer parameters", "of": {"nucleus": "197Au"}, "method": {"name": "r²SCAN", "program": "dft", "known_error": "Those of linear gold(I) were 11 to 38% too small, and those of square-planar gold(III) up to 1.9 mm/s off, most of all where the measured one is near zero."}, "notes": ["Spin–orbit coupling is left out, which can move the gradients at and beside Au. In our tests it moved some heavy elements' by next to nothing, and Bi's in Bi₂Se₃ by over half.", "The line was fitted to shifts from −1.47 to +2.45 mm/s, so one outside that range may be further off."], "structure": {"cell": {"a": 9.257, "b": 9.41, "c": 5.398}, "sites": [["Ag", "4g", 0.2459, 0, 0], ["Ag", "4h", 0.3397, 0, 0.5], ["Ag", "4i", 0, 0.3357, 0], ["Au", "4j", 0, 0.2372, 0.5], ["Zn", "4k", 0, 0, 0.2481], ["Zn", "8m", 0.25, 0.25, 0.2498]], "relaxed_in": "r²SCAN", "starting_structure": "a calculated one from the Alexandria database"}, "values": {"sites": {"Au": {"isomer_shift_mm_per_s": null, "quadrupole_splitting_mm_per_s": -0.4, "Vzz_1e21_V_per_m2": -3.51, "asymmetry": 0.71, "Vzz_axis": "along a"}}}, "ground_state": {"method": "r²SCAN", "program": "dft", "energy_above_hull_meV_per_atom": 72, "magnetic_order": "none"}, "notes_on_the_results": {"notes": ["The parameters are for atoms at rest. Velocities are for the γ ray of 77.3 keV. The splitting has the sign of eQVzz, for the ground level's tabulated quadrupole moment Q of +547 mb (Stone, IAEA, INDC(NDS)-0833, 2021).", "At Au the isomer shift comes out as +3.57 mm/s.", "At Au, a coarser mesh of k-points changes the quadrupole splitting by 0.03 mm/s.", "By Löwdin's projections in the DFT code, Au's d orbitals hold 9.79 electrons, and dxy + dx²−y² − (dxz + dyz)/2 − dz² is +0.01, with z along the axis of Vzz. These counts move charge from anions to cations, so they compare only between sites with like neighbours, and to about 0.03 electron. A positive imbalance makes Vzz more positive, but uneven p orbitals, which aren't counted, often outweigh it.", "The isomer shift is against a source in Pt, from the density at the nucleus by a straight line that is fitted to the measured shifts of 12 sites. It misses those by nearly a fifth of their range, so the shift isn't given as a value."]}, "run_times": {"this_property": ["r²SCAN single point with electric field gradients (14 atoms, 800 k-points): 2.6 min on 4 vCPUs (Intel Xeon).", "r²SCAN single point with electric field gradients on a coarser k-mesh as a check (14 atoms, 384 k-points): 1.9 min on 4 vCPUs (Intel Xeon).", "r²SCAN single point (14 atoms, 384 k-points): 33 s on 16 vCPUs (Intel Xeon).", "Together these used 27 vCPU-minutes."]}}